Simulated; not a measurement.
{"formula": "C6H15BaO13P3", "space_group": "P-1", "property": "electric field gradients and quadrupole couplings", "method": {"name": "r²SCAN+rVV10", "program": "dft", "known_error": "In our tests on 74 crystals, 83 quadrupole couplings of various elements lay typically 10% from the measured ones, and within 25% four times in five, though small ones can be far off."}, "notes": ["The gradients are for atoms at rest. Vzz is the tensor's principal value of largest size. A coupling is the size of eQVzz/h, for the isotope's tabulated quadrupole moment Q (Stone, IAEA, INDC(NDS)-0833, 2021). A site's number counts its element's sites in the structure's order.", "Our tests had no ²H. Where water or a CH₃, NH₃ or NH₄ group turns, a measured coupling is an average, and can be far smaller.", "The remaining notes are on the crystal's structure and ground state.", "The gap in r²SCAN+rVV10 is typically 20 to 30% too narrow, by our tests."], "caution": "Some of these results are doubtful; see the notes after them.", "values": {"sites": {"Ba": {"Vzz_1e21_V_per_m2": 4.98, "asymmetry": 0.99, "isotope": "137Ba", "quadrupole_coupling_size_MHz": 28.4, "highest_NQR_line_MHz": 16.3}, "H1": {"Vzz_1e21_V_per_m2": 3.65, "asymmetry": 0.14, "isotope": "2H", "quadrupole_coupling_size_MHz": 0.252, "highest_NQR_line_MHz": 0.198}, "H2": {"Vzz_1e21_V_per_m2": 4.01, "asymmetry": 0.12, "isotope": "2H", "quadrupole_coupling_size_MHz": 0.277, "highest_NQR_line_MHz": 0.216}, "H3": {"Vzz_1e21_V_per_m2": 2.44, "asymmetry": 0.09, "isotope": "2H", "quadrupole_coupling_size_MHz": 0.168, "highest_NQR_line_MHz": 0.13}, "H4": {"Vzz_1e21_V_per_m2": 2.79, "asymmetry": 0.07, "isotope": "2H", "quadrupole_coupling_size_MHz": 0.193, "highest_NQR_line_MHz": 0.148}, "H5": {"Vzz_1e21_V_per_m2": 2.83, "asymmetry": 0.07, "isotope": "2H", "quadrupole_coupling_size_MHz": 0.196, "highest_NQR_line_MHz": 0.15}, "H6": {"Vzz_1e21_V_per_m2": 2.62, "asymmetry": 0.1, "isotope": "2H", "quadrupole_coupling_size_MHz": 0.181, "highest_NQR_line_MHz": 0.141}, "H7": {"Vzz_1e21_V_per_m2": 3.65, "asymmetry": 0.13, "isotope": "2H", "quadrupole_coupling_size_MHz": 0.252, "highest_NQR_line_MHz": 0.198}, "H8": {"Vzz_1e21_V_per_m2": 2.61, "asymmetry": 0.11, "isotope": "2H", "quadrupole_coupling_size_MHz": 0.18, "highest_NQR_line_MHz": 0.14}, "H9": {"Vzz_1e21_V_per_m2": 3.73, "asymmetry": 0.1, "isotope": "2H", "quadrupole_coupling_size_MHz": 0.258, "highest_NQR_line_MHz": 0.2}, "H10": {"Vzz_1e21_V_per_m2": 4.15, "asymmetry": 0.12, "isotope": "2H", "quadrupole_coupling_size_MHz": 0.287, "highest_NQR_line_MHz": 0.224}, "H11": {"Vzz_1e21_V_per_m2": 3.45, "asymmetry": 0.11, "isotope": "2H", "quadrupole_coupling_size_MHz": 0.238, "highest_NQR_line_MHz": 0.185}, "H12": {"Vzz_1e21_V_per_m2": 3.76, "asymmetry": 0.13, "isotope": "2H", "quadrupole_coupling_size_MHz": 0.26, "highest_NQR_line_MHz": 0.204}, "H13": {"Vzz_1e21_V_per_m2": 2.8, "asymmetry": 0.07, "isotope": "2H", "quadrupole_coupling_size_MHz": 0.194, "highest_NQR_line_MHz": 0.148}, "H14": {"Vzz_1e21_V_per_m2": 3.78, "asymmetry": 0.15, "isotope": "2H", "quadrupole_coupling_size_MHz": 0.261, "highest_NQR_line_MHz": 0.206}, "H15": {"Vzz_1e21_V_per_m2": 2.16, "asymmetry": 0.13, "isotope": "2H", "quadrupole_coupling_size_MHz": 0.15, "highest_NQR_line_MHz": 0.117}, "C1": {"Vzz_1e21_V_per_m2": 2.4, "asymmetry": 0.19}, "C2": {"Vzz_1e21_V_per_m2": 3.5, "asymmetry": 0.13}, "C3": {"Vzz_1e21_V_per_m2": 3.47, "asymmetry": 0.09}, "C4": {"Vzz_1e21_V_per_m2": 2.48, "asymmetry": 0.15}, "C5": {"Vzz_1e21_V_per_m2": 2.43, "asymmetry": 0.2}, "C6": {"Vzz_1e21_V_per_m2": 3.55, "asymmetry": 0.11}, "P1": {"Vzz_1e21_V_per_m2": 4.33, "asymmetry": 0.22}, "P2": {"Vzz_1e21_V_per_m2": 2.85, "asymmetry": 0.1}, "P3": {"Vzz_1e21_V_per_m2": -4.0, "asymmetry": 0.54}, "O1": {"Vzz_1e21_V_per_m2": -14.2, "asymmetry": 0.81, "Vzz_axis": "at 89° to the line to its nearest atom, an H", "isotope": "17O", "quadrupole_coupling_size_MHz": 8.81, "highest_NQR_line_MHz": 2.41}, "O2": {"Vzz_1e21_V_per_m2": 7.93, "asymmetry": 0.12, "Vzz_axis": "towards a neighbouring P", "isotope": "17O", "quadrupole_coupling_size_MHz": 4.91, "highest_NQR_line_MHz": 1.47}, "O3": {"Vzz_1e21_V_per_m2": 7.84, "asymmetry": 0.11, "Vzz_axis": "towards a neighbouring P", "isotope": "17O", "quadrupole_coupling_size_MHz": 4.86, "highest_NQR_line_MHz": 1.45}, "O4": {"Vzz_1e21_V_per_m2": 11.0, "asymmetry": 0.8, "Vzz_axis": "at 34° to the line to its nearest atom, an H", "isotope": "17O", "quadrupole_coupling_size_MHz": 6.78, "highest_NQR_line_MHz": 1.85}, "O5": {"Vzz_1e21_V_per_m2": 10.8, "asymmetry": 0.9, "Vzz_axis": "at 32° to the line to its nearest atom, an H", "isotope": "17O", "quadrupole_coupling_size_MHz": 6.7, "highest_NQR_line_MHz": 1.8}, "O6": {"Vzz_1e21_V_per_m2": -14.7, "asymmetry": 0.8, "Vzz_axis": "at 90° to the line to its nearest atom, an H", "isotope": "17O", "quadrupole_coupling_size_MHz": 9.08, "highest_NQR_line_MHz": 2.48}, "O7": {"Vzz_1e21_V_per_m2": -13.0, "asymmetry": 0.87, "Vzz_axis": "at 89° to the line to its nearest atom, an H", "isotope": "17O", "quadrupole_coupling_size_MHz": 8.05, "highest_NQR_line_MHz": 2.17}, "O8": {"Vzz_1e21_V_per_m2": 11.3, "asymmetry": 0.86, "Vzz_axis": "at 33° to the line to its nearest atom, an H", "isotope": "17O", "quadrupole_coupling_size_MHz": 7.0, "highest_NQR_line_MHz": 1.89}, "O9": {"Vzz_1e21_V_per_m2": 8.16, "asymmetry": 0.16, "Vzz_axis": "towards a neighbouring P", "isotope": "17O", "quadrupole_coupling_size_MHz": 5.05, "highest_NQR_line_MHz": 1.51}, "O10": {"Vzz_1e21_V_per_m2": 6.99, "asymmetry": 0.26, "Vzz_axis": "towards a neighbouring P", "isotope": "17O", "quadrupole_coupling_size_MHz": 4.33, "highest_NQR_line_MHz": 1.28}, "O11": {"Vzz_1e21_V_per_m2": 10.6, "asymmetry": 0.8, "Vzz_axis": "at 37° to the line to its nearest atom, an H", "isotope": "17O", "quadrupole_coupling_size_MHz": 6.57, "highest_NQR_line_MHz": 1.79}, "O12": {"Vzz_1e21_V_per_m2": 8.07, "asymmetry": 0.15, "Vzz_axis": "towards a neighbouring P", "isotope": "17O", "quadrupole_coupling_size_MHz": 5.0, "highest_NQR_line_MHz": 1.49}, "O13": {"Vzz_1e21_V_per_m2": -14.6, "asymmetry": 0.78, "Vzz_axis": "at 89° to the line to its nearest atom, an H", "isotope": "17O", "quadrupole_coupling_size_MHz": 9.04, "highest_NQR_line_MHz": 2.48}}}, "structure": {"cell": {"a": 7.172, "b": 11.08, "c": 11.073, "alpha": 65.74, "beta": 74.04, "gamma": 73.32}, "sites": [["Ba", "2i", 0.147, 0.3574, 0.2654], ["H", "2i", 0.113, 0.8365, 0.463], ["H", "2i", 0.0923, 0.0685, 0.5227], ["H", "2i", 0.1261, 0.6642, 0.2165], ["H", "2i", 0.1543, 0.0226, 0.2162], ["H", "2i", 0.1674, 0.1928, 0.7897], ["H", "2i", 0.1855, 0.8527, 0.7334], ["H", "2i", 0.2108, 0.4513, 0.5163], ["H", "2i", 0.3078, 0.3529, 0.9181], ["H", "2i", 0.3013, 0.6228, 0.5379], ["H", "2i", 0.2506, 0.2975, 0.5422], ["H", "2i", 0.337, 0.4876, 0.662], ["H", "2i", 0.3507, 0.6284, 0.8425], ["H", "2i", 0.4461, 0.7813, 0.9723], ["H", "2i", 0.4862, 0.5028, 0.8141], ["H", "2i", 0.4853, 0.8434, 0.3911], ["C", "2i", 0.1465, 0.1216, 0.0042], ["C", "2i", 0.1962, 0.0116, 0.1188], ["C", "2i", 0.2047, 0.1074, 0.8789], ["C", "2i", 0.3019, 0.888, 0.1083], ["C", "2i", 0.3142, 0.9855, 0.8671], ["C", "2i", 0.3615, 0.8761, 0.9821], ["P", "2i", 0.0262, 0.2854, 0.012], ["P", "2i", 0.346, 0.7388, 0.2546], ["P", "2i", 0.4064, 0.9686, 0.7059], ["O", "2i", 0.0075, 0.1491, 0.4731], ["O", "2i", 0.0781, 0.6327, 0.1062], ["O", "2i", 0.0933, 0.7273, 0.8488], ["O", "2i", 0.1577, 0.6752, 0.2944], ["O", "2i", 0.2021, 0.3538, 0.9991], ["O", "2i", 0.2301, 0.3863, 0.4734], ["O", "2i", 0.2371, 0.5518, 0.609], ["O", "2i", 0.2405, 0.9335, 0.6656], ["O", "2i", 0.3462, 0.774, 0.3731], ["O", "2i", 0.4019, 0.1283, 0.2895], ["O", "2i", 0.4129, 0.1142, 0.5996], ["O", "2i", 0.4687, 0.3552, 0.785], ["O", "2i", 0.4884, 0.583, 0.8288]], "relaxed_in": "r²SCAN+rVV10", "starting_structure": "a measured one from the Crystallography Open Database"}, "ground_state": {"method": "r²SCAN+rVV10", "program": "dft", "energy_above_hull_meV_per_atom": 96, "magnetic_order": "none"}, "notes_on_the_results": {"notes": ["By Löwdin's projections, O1's p orbital along the axis of Vzz holds 1.94 electrons, and the two across it 1.56 each on average; O13's p orbital along the axis of Vzz holds 1.94 electrons, and the two across it 1.56 each on average; O6's p orbital along the axis of Vzz holds 1.95 electrons, and the two across it 1.56 each on average. These counts move charge from anions to cations, so they compare only between sites with like neighbours, and to about 0.03 electron. In our tests such counts followed large changes of a gradient, but not always those of about 10%.", "Where the asymmetry is near 1, Vzz's sign and axis say little."]}, "run_times": {"this_property": ["r²SCAN+rVV10 single point with electric field gradients (76 atoms, 60 k-points): 47 s on 16 vCPUs (AMD EPYC).", "r²SCAN+rVV10 single point (76 atoms, 60 k-points): 65 s on 16 vCPUs (AMD EPYC).", "Together these used 30 vCPU-minutes."]}}